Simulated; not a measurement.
{"formula": "Pd6Cu2Sb", "space_group": "C2/m", "property": "Bader charges", "method": {"name": "r²SCAN, with Bader's analysis of the density", "program": "our DFT code", "known_error": "In our tests on over 100 crystals, our DFT code's and VASP's mean charges of an element differed by 0.01 e in the median, and by about 0.3 e at most, in perchlorates, where our DFT code's match a calculation with all the electrons."}, "notes": ["Sites are numbered by element in the order of the structure's list, and are given only where an element's atoms differ by 0.05 e or more.", "A Bader charge is not an oxidation state: in a salt it's usually smaller, and in an alloy it also counts how the atoms share the space.", "Our own script averages the atoms' charges, and gives any maximum of the density on a bond between two like atoms of a non-metal or metalloid to those atoms.", "Electrons between the atoms, as in an electride, count as an atom's unless the density has a maximum there.", "The values leave out spin–orbit coupling."], "values": {"mean_charges_e": {"Pd": -0.21, "Cu": 0.27, "Sb": 0.69}, "charges_of_unlike_sites_e": {"Pd1": -0.21, "Pd2": -0.3, "Pd3": -0.11}, "mean_basin_volumes_Å3": {"Pd": 15.8, "Cu": 11.5, "Sb": 16.1}}, "structure": {"cell": {"a": 7.438, "b": 4.516, "c": 8.008, "beta": 94.51}, "sites": [["Pd", "4i", 0.0028, 0, 0.3243], ["Pd", "4i", 0.3307, 0, 0.8963], ["Pd", "4i", 0.3323, 0, 0.5513], ["Cu", "4i", 0.3392, 0, 0.239], ["Sb", "2a", 0, 0, 0]], "relaxed_in": "r²SCAN", "starting_structure": "a calculated one from the Alexandria database"}, "ground_state": {"method": "r²SCAN", "program": "our DFT code", "energy_above_hull_meV_per_atom": 67, "magnetic_order": "none"}, "run_times": {"this_property": ["Our DFT code, r²SCAN single point with Bader charges (9 atoms, 720 k-points): 17 s on 16 vCPUs (AMD EPYC)."]}}